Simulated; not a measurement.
{"formula": "BN", "space_group": "P6_3/mmc", "property": "point defect", "of": {"defect": "Li on B's site"}, "method": {"name": "HSE06 supercell at one k-point, with the atoms relaxed from where r²SCAN+rVV10 left them after a search in PBEsol, and corrected for its size, with r²SCAN+rVV10's changes of energy in a larger supercell of 200 atoms", "program": "VASP 6.6.1, with our DFT code for the band gap and the permittivities, and pydefect 0.10.1 for the correction", "known_error": "This sort of defect wasn't checked systematically, but donors' levels deeper than 0.1 eV were 0.3 eV from measured ones on average, and anion vacancies' 0.5 eV; those tests had no larger supercell and no relaxation in the hybrid. This method failed a later check on impurities of many sorts, though it would have passed without the cases in Ge. It missed 11 of 52 measured levels, and we allowed at most a fifth. With each missed one put at a band edge, it was off by 17% of the gap on average, and a guess of mid-gap by 24%. That leaves out 54 more, which it hadn't settled or hadn't been run for. Of the 33 in hosts other than Ge it missed 2, and was off by 9%, against that guess's 24%."}, "notes": ["Charges from +2 to −2 were calculated, in a supercell of 96 atoms whose images lie 9.9 Å apart. There, at one mean-value k-point, away from Γ, VASP relaxed 18 defect structures with PBEsol, and then, with r²SCAN+rVV10, the best at each charge that the defect held. A relaxation stops, often at its first step in the second functional, once it is predicted to gain under 4 meV more in the first or 8 meV in the second, and that gain is counted. One that runs out of steps may have up to 50 meV left. The size correction (after Kumagai and Oba) uses a static permittivity of 3.2 to 6.3 by axis.", "VASP then relaxed the perfect cell and four of the defect's structures in HSE06, on the same lattice but without dispersion forces. The perfect cell's atoms hardly moved. The valence-band top is the perfect cell's highest level, moved by r²SCAN's step from its k-point to the true top, and the gap of 5.5 eV is HSE06's by our DFT code.", "Each charge's spin was chosen at a k-point that splits degenerate levels, and in PBEsol unless another came close there, so a higher one may be the true one. Only the nearest neighbours are listed, so longer bonds may be left out.", "The remaining notes are on the crystal's structure and ground state.", "The gap in r²SCAN+rVV10 is typically 20 to 30% too narrow, by our tests."], "caution": "Some of these results are doubtful; see the notes after them.", "structure": {"cell": {"a": 2.501, "c": 6.526}, "sites": [["B", "2c", "1/3", "2/3", 0.25], ["N", "2d", "1/3", "2/3", 0.75]], "relaxed_in": "r²SCAN+rVV10", "starting_structure": "a measured one from the Crystallography Open Database"}, "values": {"host_band_gap_eV": 5.52, "stable_charges": [0, -1, -2], "transition_levels": [{"charges": "0/-1", "above_valence_band_eV": 2.53, "below_conduction_band_eV": 2.99}, {"charges": "-1/-2", "above_valence_band_eV": 3.5, "below_conduction_band_eV": 2.02}], "capture_of_a_carrier": {"charge_before": 0, "captures": "electron", "zero_phonon_line_eV": 2.99, "relaxation_energy_eV": 0.57, "mean_phonon_energy_meV": 114, "huang_rhys_factor": 5.0, "classical_barrier_to_nonradiative_capture_eV": 2.54, "emission_peak_if_radiative_eV": 2.41, "emission_width_at_300_K_eV": 0.61}}, "ground_state": {"method": "r²SCAN+rVV10", "program": "our DFT code", "energy_above_hull_meV_per_atom": 0, "magnetic_order": "none"}, "notes_on_the_results": {"notes": ["With r²SCAN+rVV10, VASP also relaxed the states that are stable or nearly so in a larger supercell, of 200 atoms whose images lie 12.5 Å apart, and corrected them likewise. That changed their energies by −0.02 eV at 0, +0.06 eV at −1 and +0.16 eV at −2. HSE06 wasn't run in that cell, and its energies at those charges are given the same changes.", "As the Fermi level rises through the gap, the defect's charge goes from 0 to −1, then −2. (0/−1) lies 2.53 eV above the valence-band top and 2.99 eV below the conduction-band bottom. (−1/−2) lies 3.50 eV above the valence-band top and 2.02 eV below the conduction-band bottom. No positive state was found to be stable in the gap.", "Counting from the valence-band top, the study from r²SCAN+rVV10's energies, in the same gap, has (0/−1) at 2.62 eV; (−1/−2) at 3.66 eV.", "At a charge of −2, it has 3 N at 1.76 to 1.79 Å, where B had 3 N at 1.44 Å, and lies 0.9 Å off the site. At a charge of −1, with one unpaired electron and 61% of the atoms' spin on one N, it has 4 N at 1.81 to 2.15 Å, where B had 3 N at 1.44 Å, and lies 1.1 Å off the site. At a charge of 0, with two unpaired electrons and 84% of the atoms' spin on three N, it has 4 N at 1.94 to 2.08 Å, where B had 3 N at 1.44 Å, and lies 1.2 Å off the site.", "The defect's own relaxation in HSE06 gained 0.03 eV at +2, 0.01 eV at 0, 0.02 eV at −1 and 0.04 eV at −2.", "At a charge of 0 the defect can capture an electron from the conduction-band bottom, which frees 2.99 eV. The atoms then move, by 1.7 amu^½ Å in mass-weighted distance, and give 0.57 eV to phonons, so the emission peaks at 2.41 eV. Of that relaxation, 0.14 eV is the correction for the cell's size, mostly for the ions' polarisation beyond it. The motion and its forces are only those within the cell. By the forces that set off that motion, the phonons' mean energy is 114 meV, and so the Huang–Rhys factor is 5.0. That makes the band 0.60 eV wide at half its height in the cold, and 0.61 eV at 300 K. The two states' parabolas cross 2.5 eV up, which is the classical barrier to capture without light. Any error in HSE06's gap passes into these energies. Stiff modes rule the phonons' mean energy, so the Huang–Rhys factor is a lower bound. In our one test, HSE06 put the emission of C in GaN 0.6 eV too low.", "HSE06 often makes so wide a gap too narrow, by a few tenths of an eV or, in the widest, by over 2 eV, so levels may lie further from one edge or both than is given, and one just inside the true gap may be missed.", "The functionals r²SCAN+rVV10, HSE06 and DD-RSH-CAM agree that this defect can turn negative (an acceptor level), and that it is stable at a charge of 0, −1 and −2. A level counts here however deep it is, and needn't dope the crystal. Of the levels that can be compared, (−1/−2) differs most: r²SCAN+rVV10, HSE06 and DD-RSH-CAM put it 66%, 63% and 62% of the way up their gaps, and differ by 4% of the gap. These results aren't independent: each hybrid starts from r²SCAN+rVV10's structures and spins and tries no other charge, and r²SCAN+rVV10 takes HSE06's band edges.", "Across a series of dopants on B's site in this crystal, r²SCAN+rVV10, HSE06 and DD-RSH-CAM mostly agree on the trend of the levels that all three give as values. Among 12 dopants, 66 pairs of those levels have the same charges and lie at least 5% of the gap apart in some functional, and all three put 54 of these pairs in the same order. That leaves out any level that one of them doesn't settle, on which they may agree less. On whether a dopant can turn positive, negative, both or neither anywhere in the gap, they agree for 9 of the 9 whose stable charges all three give."]}, "run_times": {"this_property": ["Our DFT code, r²SCAN single point, 2 runs (4 atoms): 3 s (324 k-points) and 7 s (1,350 k-points) on 4 vCPUs.", "Our DFT code, r²SCAN single point with band energies, 4 runs (4 atoms): from 2 s (720 k-points, bands at 4 k-points) to 4 s (324 k-points, bands at 140 k-points) on 4 vCPUs, summing to 12 s.", "Our DFT code, HSE06 single point with band energies (4 atoms, 192 k-points, bands at 6 k-points): 12 s on 16 vCPUs (AMD EPYC).", "Our DFT code, r²SCAN DFPT Γ-point phonons, permittivity and Born charges with their ground state (4 atoms, 324 k-points, further k-points of its own for the field's response): 8 s on 4 vCPUs (Intel Xeon 6975P-C).", "pydefect, finite-size charge corrections, 23 runs: 2 to 5 s each on 4 vCPUs, summing to 78 s.", "Its runs, timed or not, include those on the perfect crystal, and the semilocal search for the defect's structures."]}}